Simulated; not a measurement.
{"formula": "Zr2Mn3Si", "space_group": "P6_3/mmc", "property": "relaxed structure and formation energy", "method": {"name": "r²SCAN", "program": "dft", "known_error": "On magnetic metals in our tests, it missed measured formation enthalpies by 0.08 eV per atom and volumes by 2% on average. Its competing phases and elements may have used any of our builds. Put on one zero, their energies agreed within 0.13 meV per atom in nine of ten, but about one magnetic run in fifty ended in another state."}, "notes": ["A learned potential took the relaxation's first steps, and DFT finished it. No distortion of lower symmetry was looked for, except any that an order of spins or orbitals brings, so the crystal may be unstable against one.", "The hull is built from a list of measured and predicted phases of these elements, in the same method. Most of those were relaxed by a learned potential and then loosely by DFT, which in a few left the potential's cell as it was.", "In our tests the cohesive energies of 22 transition metals missed by 0.4 eV per atom on average, and a compound carries its elements' errors in proportion.", "The states at the Fermi level are averaged over about 0.1 eV.", "The formation energy is relative to ω-Zr (lower in r²SCAN than its usual form), antiferromagnetic δ-Mn (lower in r²SCAN than its usual form) and diamond Si.", "Our list of phases has no other structure of this formula, so none was compared.", "r²SCAN can give a metal moments that are too large, or that the real one lacks, and can choose the wrong order.", "r²SCAN's large moments on Mn made several metals' volumes over 5% too large in our tests."], "caution": "Some of these results are doubtful; see the notes after them.", "values": {"formation_energy_eV_per_atom": -0.401, "energy_above_hull_meV_per_atom": 68, "cohesive_energy_eV_per_atom": 4.69, "band_gap_eV": 0.0, "states_at_fermi_level_per_eV_per_atom": 0.62, "unenhanced_sommerfeld_coefficient_mJ_per_K2_per_mol_of_atoms": 1.47, "density_g_per_cm3": 6.39, "volume_Å3_per_atom": 16.25, "magnetic_order": "antiferromagnetic", "kind_of_order_is_decided_in_this_method": false, "net_moment_μB_per_formula_unit": 0.0, "dimensions_of_bonding": 3, "is_polar": false, "nearest_neighbours_Å": {"Mn–Si": 2.56, "Zr–Mn": 2.91}, "neighbours": {"Zr": "9 Mn (3 at 2.91 and 6 at 3.07 Å), 3 Si at 3.06 Å and 4 Zr (3 at 3.15 and 1 at 3.20 Å)", "Mn": "2 Si at 2.56 Å, 4 Mn (2 at 2.58 and 2 at 2.66 Å) and 6 Zr (2 at 2.91 and 4 at 3.07 Å) [icosahedron]", "Si": "6 Mn at 2.56 Å and 6 Zr at 3.06 Å [icosahedron]"}, "lowest_mixture_of_other_formulas": [{"formula": "ZrMn2", "space_group": "P6_3/mmc", "share_of_atoms": 0.5, "formation_energy_eV_per_atom": -0.171, "structure_is_from": "the Materials Project"}, {"formula": "ZrMnSi", "space_group": "Pnma", "share_of_atoms": 0.5, "formation_energy_eV_per_atom": -0.768, "structure_is_from": "the Materials Project"}], "energy_above_that_mixture_meV_per_atom": 68}, "structure": {"cell": {"a": 5.235, "c": 8.217}, "sites": [["Zr", "4f", "1/3", "2/3", 0.055], ["Mn", "6h", 0.8309, 0.6618, 0.25], ["Si", "2a", 0, 0, 0]], "relaxed_in": "r²SCAN", "before_relaxation": {"source": "a calculated one from the Open Quantum Materials Database", "space_group": "P6_3/mmc", "cell": {"a": 4.97, "c": 8.073}, "sites": [["Zr", "4f", "1/3", "2/3", 0.0652], ["Mn", "6h", 0.8268, 0.6536, 0.25], ["Si", "2a", 0, 0, 0]]}}, "notes_on_the_results": {"notes": ["The relaxed crystal is itself among the listed phases, one built by analogy with a form of Zr₂Fe₃Si.", "The magnetic order is undecided, since the lowest states are too close to rank with confidence.", "In its magnetic order, a distortion strains the crystal by up to 0.5% and shifts atoms by up to 0.04 Å, which is averaged out in the structure that is given."]}, "run_times": {"relaxation_and_ground_state": ["The learned potential PET-OMat, first guess at the structure, which DFT may not use (12 atoms): 15 s on 4 vCPUs (Intel Xeon).", "r²SCAN single point, 2 runs (12 atoms, spin-polarised): 15 s (75 k-points) and 37 s (320 k-points, light settings) on 4 vCPUs (AMD EPYC).", "r²SCAN relaxation, 5 runs (spin-polarised): from 10 s (12 atoms, 245 k-points, 3 steps) to 34 s (12 atoms, 245 k-points, 7 steps) on 16 vCPUs (AMD EPYC), summing to 2.0 min.", "r²SCAN single point, 3 runs (12 atoms, spin-polarised, light settings): from 20 s (320 k-points) to 26 s (384 k-points) on 4 vCPUs (AMD EPYC), summing to 69 s.", "r²SCAN single point, 15 runs (spin-polarised): from 10 s (12 atoms, 320 k-points, light settings) to 41 s (24 atoms, 300 k-points) on 16 vCPUs (AMD EPYC), summing to 5.4 min.", "r²SCAN single point with band energies (24 atoms, 300 k-points, bands at 135 k-points, spin-polarised): 82 s on 16 vCPUs (AMD EPYC).", "Together these used 2.5 vCPU-hours."]}}